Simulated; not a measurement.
{"formula": "BaCuF4", "space_group": "I4/mcm", "property": "magnetic ground state among collinear orders", "method": {"name": "r²SCAN+U (U = 3 eV on Cu)", "program": "dft", "known_error": "It can choose the wrong order, or give one to a crystal that really has none, and on three antiferromagnets of divalent Cu in our tests, r²SCAN with a U made the strongest coupling 1.3 to 1.9 times the measured one. Its competing phases and elements may have used any of our builds. Put on one zero, their energies agreed within 0.13 meV per atom in nine of ten, but about one magnetic run in fifty ended in another state."}, "notes": ["The moments are spins alone, and a site's is that within a sphere whose radius is about 0.4 of its atom's shortest bond.", "In our tests on five chlorides and bromides, the gap in r²SCAN with a U was up to 1.5 eV too narrow. We have tested no fluoride, whose gap may be several eV too narrow."], "caution": "Some of these results are doubtful; see the notes after them.", "structure": {"cell": {"a": 5.977, "c": 10.983}, "sites": [["Ba", "4a", 0, 0, 0.25], ["Cu", "4d", 0, 0.5, 0], ["F", "16l", 0.1604, 0.6604, 0.1199]], "relaxed_in": "r²SCAN+U (U = 3 eV on Cu)", "starting_structure": "a calculated one from the Alexandria database"}, "values": {"magnetic_order": "antiferromagnetic", "kind_of_order_is_decided_in_this_method": false, "net_moment_μB_per_formula_unit": 0.0, "site_moments_μB": {"Cu": [0.78, -0.78], "F": [0.05, -0.05]}, "list_of_orders": [{"order": "the ground state's order (spins opposed in none of the Cu–Cu pairs at 4.23 Å and all at 5.49 Å)", "energy_meV_per_magnetic_atom": -0.4}, {"order": "spins opposed in all of the Cu–Cu pairs at 4.23 Å and none at 5.49 Å", "energy_meV_per_magnetic_atom": -0.4}, {"order": "spins opposed in half of the Cu–Cu pairs at 4.23 Å and all at 5.49 Å", "energy_meV_per_magnetic_atom": -0.3}, {"order": "spins opposed in half of the Cu–Cu pairs at 4.23 Å and none at 5.49 Å", "energy_meV_per_magnetic_atom": -0.3}, {"order": "parallel spins", "energy_meV_per_magnetic_atom": 0}]}, "ground_state": {"method": "r²SCAN+U", "program": "dft", "energy_above_hull_meV_per_atom": 28}, "notes_on_the_results": {"notes": ["By their coarse meshes of k-points, the list's energies can be several meV off.", "The lowest orders that were compared lie within 1 meV per magnetic atom of each other, so in this method the crystal would order only below about 10 K, if at all, unless other pairs of spins couple more strongly.", "The crystal lies 28 meV per atom above another structure of this formula, a measured one (COD 1534092) in space group Cmc2_1.", "The magnetic order is undecided, since the lowest states are too close to rank with confidence. One of them has a net moment of 1.0 μB per formula unit, and the values are for another. Spins are parallel out to 4.23 Å, and opposed in all of the Cu–Cu pairs at 5.49 Å and in none at 5.98 Å. The spins form alternating (001) layers, 5.5 Å apart.", "This is the lowest state found from eight collinear starts. The list's distances and energies, per Cu, are from rougher runs with fewer k-points, on the structure relaxed from parallel spins. With the full k-points, and relaxed only where that promised a gain, this state lies 0.4 meV per Cu below parallel spins. Relaxing this order promised next to no gain, so its structure is the one to which the parallel start relaxed. The gap depends on the order: in r²SCAN+U and on the same k-points, another state, with a net moment of 1.0 μB per formula unit, has a gap that is 0.13 eV narrower. The list leaves out further states, from −0.2 up.", "The electrons with a U may settle in several states, and this is the lowest that a search found in this cell."]}}